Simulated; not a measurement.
{"kind": "a ferroelectric domain wall's energy and its barrier to moving", "material": "HfO₂", "phase": "the polar orthorhombic phase (Pca2₁), with its long axis a, its polar and spacer layers of oxygen stacked along b, and its polar axis c. Its non-polar parent is taken as the cubic fluorite", "condition": "a bulk crystal strained across its polar axis, by −2% in both directions, with c relaxed, as in a film", "wall": "180° wall on (100), with the tetragonal pattern reversed and the polar layers in register", "domains": "B is A under the operation (a,b,−c) about a cation's site of the cubic fluorite. The tetragonal pattern is the oxygen columns' alternating shift along a.", "route": "As the wall moves, the threefold oxygens pass through the cations' plane, into the next tetrahedron along c.", "method": "Plane-wave PAW DFT at 0 K, with no applied field and no zero-point energy, in our DFT code, whose builds are named with the runs below. The main method is r²SCAN+rVV10, on whose forces the structures were relaxed. The periodic cell has 120 sites and two walls, and is 51 Å long. Its first two vectors are the single domain's, and its third was free, under that domain's own stress, so that the energies are enthalpies. The two domains were joined at a plane and relaxed, from 1 start. The learned potential PET-MAD then relaxed 15 shaken or shifted copies of one wall, and DFT tried 2 of the other forms that it found. The step is a climbing elastic band of 7 images, on which one wall moves by 2.56 Å to its next like place, everywhere at once. PET-MAD relaxed 4 starting paths, and DFT 1 of them, with steps that the potential proposed. For those starts and steps, a rough term for long-range electric fields was added to the potential. All that was done again in r²SCAN and PBEsol, each from its own relaxed crystal. The values in LDA and HSE06 are single points on the main method's structures, stretched to each one's own lattice, which tend to agree better than separate relaxations would. Our DFT code's energies are on a 4×4×1 k-mesh through Γ, where the relaxations had it shifted, at a cutoff of 540 eV (510 in HSE06). Its search for lower electronic states was on for each of those points, which were closed shells, without spin. A real wall moves far more easily, by small nuclei and with the help of heat.", "numerical_checks": "In a few early wurtzites and PbTiO₃, VASP's wall energies and barriers on the same structures lay within 3% of these. In 19 walls a search three times as wide changed no energy by over 0.1%, and lowered no barrier by over 3.4 mJ/m² (7%). In short cells of 17 wurtzites and PbTiO₃ the RPA's wall energies lay 3 to 14% over r²SCAN's, and its barriers within 9%. In AgI, CuI and CuBr its energies were 25 to 290% higher, and its barriers up to 41%. In nine fluorites its energies lay within 3%, but for the Pbca wall's, which were about 10 mJ/m² (35 to 71%) lower, and its barriers were up to 54% higher. In longer cells GaN's values moved by under 1%, and the energy and barrier of PbTiO₃'s 90° wall by 1.5 and 11%.", "series": ["The 180° wall on (100), with the tetragonal pattern reversed and the polar layers in register, moving so that the threefold oxygens pass through the cations' plane, into the next tetrahedron along c, in bulk HfO₂ that is strained across its polar axis, changing the biaxial strain"], "lab_check": "No measured wall energy, barrier or binding energy was found for HfO₂ or ZrO₂, so these values are unchecked. Of the first twelve 180° walls calculated in Hf₀.₅Zr₀.₅O₂, the main method's lowest is the one that is locally Pbca, which is the one that has been imaged (PMC8814215). That is a weak test, since earlier calculations agree. A preprint's line scans find more La at two of HfO₂'s walls than in the domains (arXiv:2603.15041), and our mark, set beforehand, was that La paired with a vacancy binds by over 0.05 eV at more than half of the walls. It does so at four of the six that were calculated, one of them by only 0.07 eV, and the other two give no binding, since the vacancy hops. That too is weak, as it tests only a sign, and our rule for telling a hop was settled after those runs.", "wall_energy_mJ_per_m2": {"r²SCAN+rVV10": 178.2, "r²SCAN": 197.8, "PBEsol": 175.8, "LDA": 175.1, "HSE06": 219.0}, "energy_of_the_higher_form_that_the_plain_join_relaxed_to_mJ_per_m2": {"r²SCAN+rVV10": 214.7, "LDA": 220.7, "HSE06": 246.6}, "barrier_to_one_step_mJ_per_m2": {"r²SCAN+rVV10": 47.1, "r²SCAN": 42.0, "PBEsol": 49.2, "LDA": 60.8, "HSE06": 46.3}, "agreement": "The methods agree on the sign of the wall's energy, and span 20% of the largest value. The methods agree on the sign of the barrier, and span 31% of the largest value.", "frame": "The wall lies in the xy plane, with the domain A above it and B below, and a step moves it upwards, so that B grows. From the non-polar parent, A's cations are shifted against its anions towards +x, and B's towards −x, and at a 90° wall both towards +z as well. A row is a line of atoms along x.", "in_r²SCAN+rVV10": {"single_domain": {"lattice_Å": {"a": 5.127, "b": 4.917, "c": 5.111}, "tensile_stress_GPa": {"a": -11.0, "b": -10.3, "c": 0.0}, "change_of_polarisation_as_the_wall_passes_by_Berry_phases_µC_per_cm2": 133.8}, "expansion_across_the_wall_pm": -5, "offset_of_A's_cation_lattice_from_B's_along_x_and_y_pm": [-17, 0], "rows_across_the_wall": {"columns": "element, height above the wall (Å), shift along x (Å) from the middle of its four cations in the cubic parent", "rows": ["O -7.7 0.604", "O -7.7 -0.002", "O -5.1 0.611", "O -5.1 -0.005", "O -2.6 0.649", "O -2.6 -0.020", "O 0.0 1.278", "O 0.0 0.000", "O 2.6 -0.649", "O 2.6 0.020", "O 5.1 -0.611", "O 5.1 0.005", "O 7.7 -0.604", "O 7.7 0.002"]}, "bonds_and_charges": {"about": "An ion's neighbours are the counter-ions within 1.27 times the mean of its three shortest bonds.", "in_a_domain": {"Hf": {"ions_by_number_of_neighbours": {"7": 4}, "shortest_mean_longest_bond_Å": [2.009, 2.125, 2.198], "least_and_most_Bader_charge": [2.73, 2.73]}, "O": {"least_and_most_Bader_charge": [-1.37, -1.36]}}, "within_2.9_Å_of_the_wall": {"O": {"least_and_most_Bader_charge": [-1.37, -1.34]}, "Hf": {"ions_by_number_of_neighbours": {"7": 4}, "shortest_mean_longest_bond_Å": [1.995, 2.135, 2.309], "least_and_most_Bader_charge": [2.72, 2.72]}}, "the_same_at_the_top_of_the_step": {"Hf": {"ions_by_number_of_neighbours": {"6": 1, "7": 3}, "shortest_mean_longest_bond_Å": [1.98, 2.126, 2.312], "least_and_most_Bader_charge": [2.71, 2.72]}, "O": {"least_and_most_Bader_charge": [-1.37, -1.34]}}}, "step": {"wall's_area_in_the_cell_Å2": 25.1, "images'_energies_meV": [0, 18, 57, 74, 65, 74, 58, 19, 0], "share_of_the_step's_dipole_by_formal_charges": [0.0, 0.1, 0.21, 0.33, 0.5, 0.67, 0.79, 0.91, 1.0], "furthest_move": "O, by 0.77 Å", "order": "The cell's 2 moving rows go partly out of step.", "field_that_would_tilt_every_image_below_the_start_to_first_order_MV_per_cm": 5.0}}, "in_r²SCAN": {"lattice_Å": {"a": 5.141, "b": 4.929, "c": 5.124}, "tensile_stress_GPa": {"a": -10.6, "b": -10.3, "c": 0.0}, "change_of_polarisation_as_the_wall_passes_by_Berry_phases_µC_per_cm2": 135.4}, "in_PBEsol": {"lattice_Å": {"a": 5.124, "b": 4.917, "c": 5.111}, "tensile_stress_GPa": {"a": -10.5, "b": -9.8, "c": 0.0}, "change_of_polarisation_as_the_wall_passes_by_Berry_phases_µC_per_cm2": 133.5}, "band_edges": {"about": "On the k-mesh, with the potentials lined up in the middles of the domains.", "r²SCAN+rVV10": {"gap_of_a_single_domain_eV": 4.966, "gap_of_the_cell_with_walls_eV": 4.742, "shifts_of_its_valence_and_conduction_edges_eV": [0.13, -0.09]}, "HSE06": {"gap_of_a_single_domain_eV": 6.102, "gap_of_the_cell_with_walls_eV": 5.891, "shifts_of_its_valence_and_conduction_edges_eV": [0.13, -0.09]}}, "structure_in_r²SCAN+rVV10": {"about": "The atoms within 5.5 Å of the plane where the domains were joined, in Å.", "cell": [[5.111, 0.0, 0.0], [0.0, 4.917, 0.0], [-0.074, -0.097, 51.185]], "atoms": ["Hf 0.086 -0.094 -4.930", "Hf 2.639 2.557 -5.275", "O 1.359 3.462 -3.777", "O 3.918 3.466 -3.878", "O -0.575 0.844 -3.169", "O 1.973 0.848 -4.454", "Hf 0.094 2.558 -2.370", "Hf 2.644 -0.096 -2.712", "O 1.357 3.928 -1.239", "O 3.917 3.892 -1.320", "O -0.494 1.655 -0.545", "O 1.994 1.634 -1.912", "Hf 0.131 -0.107 0.167", "Hf 2.647 2.548 -0.155", "O 1.272 3.262 1.281", "O 3.828 3.624 1.281", "O 0.287 0.716 2.033", "O 2.258 0.715 0.530", "Hf -0.102 2.548 2.718", "Hf 2.413 -0.107 2.396", "O 1.188 3.928 3.802", "O 3.739 3.892 3.883", "O 0.550 1.634 4.475", "O 3.038 1.655 3.108", "Hf -0.099 -0.096 5.275", "Hf 2.451 2.558 4.933"]}, "run_times": ["r²SCAN+rVV10 relaxation of the unit cell in our DFT code, with starts or steps proposed by the learned potential PET-MAD, and its Berry phases, 2 runs (12 atoms): 73 to 84 s each on 8 vCPUs (AMD EPYC).", "r²SCAN+rVV10 relaxations and elastic bands of a clean wall in our DFT code, with starts or steps proposed by the learned potential PET-MAD and a rough term for long-range fields (120 atoms): 2,770 s on 16 vCPUs (AMD EPYC).", "r²SCAN+rVV10 single points in our DFT code, with a search for lower electronic states (120 atoms): 1,316 s on 16 vCPUs (AMD EPYC).", "LDA relaxation of the unit cell in our DFT code, with starts or steps proposed by the learned potential PET-MAD, and its Berry phases, 2 runs (12 atoms): 55 to 128 s each on 8 vCPUs (AMD EPYC).", "LDA single points in our DFT code, with a search for lower electronic states (120 atoms): 310 s on 16 vCPUs (AMD EPYC).", "HSE06 relaxation of the unit cell in our DFT code, with starts or steps proposed by the learned potential PET-MAD, 2 runs (12 atoms): 63 to 91 s each on 8 vCPUs (AMD EPYC, Intel Xeon).", "HSE06 single points in our DFT code, with a search for lower electronic states (120 atoms): 184 s on one H200.", "r²SCAN relaxation of the unit cell in our DFT code, with starts or steps proposed by the learned potential PET-MAD, and its Berry phases, 2 runs (12 atoms): 61 to 83 s each on 8 vCPUs (AMD EPYC).", "r²SCAN relaxations and elastic bands of a clean wall in our DFT code, with starts or steps proposed by the learned potential PET-MAD and a rough term for long-range fields (120 atoms): 2,618 s on 16 vCPUs (AMD EPYC).", "r²SCAN single points in our DFT code, with a search for lower electronic states (120 atoms): 1,293 s on 16 vCPUs (AMD EPYC).", "PBEsol relaxation of the unit cell in our DFT code, with starts or steps proposed by the learned potential PET-MAD, and its Berry phases, 2 runs (12 atoms): 63 to 74 s each on 8 vCPUs (AMD EPYC).", "PBEsol relaxations and elastic bands of a clean wall in our DFT code, with starts or steps proposed by the learned potential PET-MAD and a rough term for long-range fields (120 atoms): 2,486 s on 16 vCPUs (Intel Xeon).", "PBEsol single points in our DFT code, with a search for lower electronic states (120 atoms): 362 s on 16 vCPUs (AMD EPYC)."]}